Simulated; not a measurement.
{"title": "A matched pair for the selective deposition of Mo: MoO₂Cl₂, with ethanedithiol as the inhibitor, on TiN(100) and on Al₂O₃", "precursor": "MoO₂Cl₂ [dichlorodioxomolybdenum]", "inhibitor": "ethanedithiol [1,2-ethanedithiol]", "series": ["Selective deposition: MoO₂Cl₂ [dichlorodioxomolybdenum], after each inhibitor, on two surfaces. The first is bare TiN(100), and the second is amorphous Al₂O₃ with 7.2 OH per nm²"], "method": "Plane-wave PAW DFT, on periodic slabs. Learned potentials quenched any glass and proposed the poses and paths, and r²SCAN+rVV10 refined the lowest, so it gives the structures, bond lengths and charges. The other functionals' energies are single points on those structures, with hybrids only where the slab has a gap. A lower pose or path may exist, and only a few sorts of first reaction were searched. On a layer those were up to three sorts at what is left of the surface, and one attack on the inhibitor.", "known_errors": "Such calculations failed our test of whether they predict a measured selectivity. A kinetic rule, which we fixed beforehand, turned their energies into a call of growth on one surface, on the other, or with no selectivity. It was right for 22 of 50 published cases (44%), where always saying “no selectivity” is right for 25. Of the 25 selective cases it got 6 and had 3 backwards, and it called 9 of the other 25 selective. Where all the functionals agreed it was right for 19 of 38. On 24 further cases it got 11, as does that same guess. This tests the slabs, the energies and that rule together, and says nothing of any one energy's accuracy. The simpler comparisons of rates that are given here weren't tested themselves, and neither they nor the methods' agreement should be read as a forecast of whether or where a film grows. Each surface is one small, ideal patch, which is taken to stay as it is. A rate is that of the most reactive site that was found, however scarce, so a face with few such sites can seem as reactive as one with many. Steps, grain boundaries, dirt, later reactions, the precursor's decomposition in the gas and the growth of nuclei are left out, so a ratio of first steps' rates isn't a film's selectivity. This method's transition states missed our check against measurements: r²SCAN+rVV10 put 18 of 19, mostly of small molecules on silicon and metals, lower against the gas than experiments do, and was off by 0.38 eV on average (76% of their mean size, or 3.7 decades in a rate at 250 °C), and rev-vdW-DF2 by 0.30 eV (59%). A second check judged r²SCAN+rVV10's mean errors by pass marks that we fixed beforehand. Its measurements are mostly of small molecules, and its desorptions mostly of weakly bound ones, near 200 K. The 55 free-energy barriers to desorption from metals were 22% off, mostly too high, which passes, but is no better than guessing one value for all (rev-vdW-DF2 was 30% off, mostly too low, and misses). Without Au and Ag r²SCAN+rVV10's error is 32%, which would miss. The 31 on bare oxides and graphite were 18% off, which passes (rev-vdW-DF2 was 29% off, and misses). The 20 prefactors of desorption were 1.5 decades off, mostly too high, which only just passes, but is no better than guessing one value for all. The 16 free-energy barriers to a first reaction on metals were 26% off, mostly too low, which misses (rev-vdW-DF2 was 26% off, mostly too low, and misses). The 14 free-energy barriers to a layer's decomposition on metals were 51% off, mostly too high, which misses, and is no better than guessing one value for all (rev-vdW-DF2 was 50% off, and misses). The worst was four times too high, in a perfect layer that left its fragments no free site, and 3 more layers gave no value. The 10 chances that a precursor reacts at a collision were 4.2 decades off, too high in 8, which misses, and is no better than guessing one value for all (rev-vdW-DF2 was 4.0 decades off, too high in 8, and misses). About half of those references are our estimates from the dose that saturates a face, whereas the calculation is for its best site. The 12 chances that H₂ or CH₄ reacts at a collision with a metal were 1.6 decades off, too high in 12, which passes (rev-vdW-DF2 was 1.0 decades off, too high in 10, and passes). The 43 full layers' densities were 27% off, which misses. On metals the outcome was right for 42 of 43 molecules that react on heating, and 18 of 27 that leave whole, which misses. Another 5 of its slowest cases hadn't ended. No rate was checked for a precursor of Mo, Ru or Hf, on a native oxide, or for any precursor on a layer. The Al₂O₃ slab isn't in its lowest form. The values here count from the slab as it was prepared, unless they say otherwise.", "definitions": "Energies are electronic ones, in eV, with no zero-point term. A binding energy, a top and a reaction energy count from the surface and the molecule apart, and are negative where they lie lower. A reaction's top is its highest saddle, or what stands in for one, and its products may lie higher still. Its barrier is that top above the whole molecule's bound state, as it's given. No barrier was searched between that state and the gas or a path's start, so the desorption barrier is taken as the binding's size. A reaction's values are those of the site where its path was followed, and its product may lie lower at another. A table of the fastest reaction's rates takes each method's own fastest at each temperature. But on a layer each reaction's way in from the gas was followed too, and gives the top where it's the harder step. A layer's loss counts from the intact layer, with any co-reactant apart. It's that of one of the better-held molecules, so a weaker one may go sooner, and the last ones later. A method that has no value for it is given r²SCAN+rVV10's in the fates. Those and the uptakes are a freshly dosed layer's, before any co-reactant. A star marks what is bound to the surface, and ·H a molecule or ligand that has taken up a hydrogen.", "rates": {"about": "Rates are by transition-state theory, from each named method's energies on r²SCAN+rVV10's structures, with a value for each temperature. The spread is the range of the methods' logarithms. rev-vdW-DF2 and optB88-vdW are close kin, so their agreement shows little. Gases are ideal, with their translation, rigid rotation, symmetry number and spin. Calculated vibrations are r²SCAN+rVV10's harmonic ones, of the whole molecule and of the surface's light atoms that it engages. A small imaginary one counts as real, and any under 50 cm⁻¹ is raised to that. Vibrations from the clean face are r²SCAN+rVV10's harmonic ones for the same sort of state without the inhibitor, so they leave out any entropy that crowding takes. Estimated vibrations come from a rule of ours, which turns a gas's rigid motions into soft vibrations and is fitted to calculated ones, so their prefactors are only typical ones. On 919 calculated states, most of them outside that fit, it misses the free energy's thermal part by 12% on average (about 13-fold in a rate at 280 °C), and by far more with bulky ligands, so it's shifted to match a like calculated state where there is one. Every site is taken to cover 0.2 nm², to match the calculated one, to ignore its neighbours and to trap each molecule that strikes it while it's empty. Desorption follows from that by detailed balance. “At once” marks a constant over kT/h, about 10¹³ s⁻¹, where this theory fails and no spread is given. A reaction's rate is how fast an unreacted site is converted for good, if that were its only reaction. A product can fall back until its by-product leaves, or until a further step uses it up, which is assumed to take a second. Only the time that a site spends unreacted is counted, so a rate can exceed that step's. A layer's group that leaves as a molecule counts as lost only once it's in the gas. An H atom that splits off an arriving molecule on a metal is assumed not to return. The rate includes the wait for a molecule, so it can't exceed the collisions, and methods that all reach that limit may still differ on the barrier. Tunnelling, other conformers and a weakly bound molecule's free gliding are left out, so the spread isn't the whole error. These are single steps on an ideal face, and not rates of growth.", "celsius": [250, 400, 550], "pressures_Pa": {"precursor": 10, "inhibitor": 100}}, "surfaces": {"TiN(100)": {"is": "bare TiN(100)", "work_function_eV": {"r²SCAN+rVV10": 2.79}}, "Al₂O₃": {"is": "amorphous Al₂O₃ with 7.2 OH per nm²", "note": "This is one patch of 1.1 nm² of one glass, whose sites differ from each other and from other patches'.", "slab's_band_edges_from_the_vacuum_eV": {"r²SCAN+rVV10": {"highest_filled": -6.72, "lowest_empty": -2.14}, "HSE06-D3(BJ)": {"highest_filled": -7.6, "lowest_empty": -1.92}}}}, "precursor_on_the_clean_surfaces": {"TiN(100)": {"cell": "1.16 nm², 104 atoms before the gas, 3×3 k-points and 540 eV", "whole_molecule": {"held_by": "2 bonds between its O and the face's Ti, 1 bond between its Mo and the face's N and 2 bonds between its Cl and the face's Ti", "shortest_distances_Å": {"its O to the face's Ti": 1.91, "its Mo to the face's N": 2.03, "its Cl to the face's Ti": 2.45}, "its_most_stretched_bond": "Mo–Cl, by 13%", "bader_charge_of_the_bound_molecule_e": -1.6, "binding_energy_eV": {"r²SCAN+rVV10": -4.87, "rev-vdW-DF2": -4.16, "optB88-vdW": -4.36, "spread": "0.71 eV (15%)"}, "vibrations": "calculated", "desorption": {"log10_prefactor_per_second_at_400_C": 18.5, "log10_rate_constant_per_second": {"r²SCAN+rVV10": [-27.1, -16.9, -10.5], "rev-vdW-DF2": [-20.3, -11.6, -6.1], "optB88-vdW": [-22.2, -13.1, -7.4], "spread": [6.8, 5.3, 4.4]}}}, "fastest_reaction_by_r²SCAN+rVV10_at_400_C": {"equation": "MoO₂Cl₂ → MoO₂Cl* + Cl*", "doubts": ["Some of these results are doubtful; see the notes after them."], "sort": "scission of its Mo–Cl bond", "lengths_at_its_top_Å": {"Mo–Cl, parting": 4.0}, "bader_charge_of_the_gas's_atoms_at_its_end_e": -1.69, "barrier_eV": {"r²SCAN+rVV10": 0.91, "rev-vdW-DF2": 0.9, "optB88-vdW": 0.88, "spread": "0.03 eV (3%)"}, "top_eV": {"r²SCAN+rVV10": -3.95, "rev-vdW-DF2": -3.25, "optB88-vdW": -3.48, "spread": "0.70 eV (18%)"}, "reaction_energy_eV": {"r²SCAN+rVV10": -4.26, "rev-vdW-DF2": -3.53, "optB88-vdW": -3.77, "spread": "0.73 eV (17%)"}, "vibrations": "calculated", "log10_prefactor_per_second_at_400_C": 12.6, "notes_on_the_results": {"doubts": ["By r²SCAN+rVV10 at 400 °C its product mostly falls back, so its rate rests on the assumed further step, and would be higher if that is quicker."]}}, "log10_rate_of_the_fastest_reaction_per_site_per_second": {"r²SCAN+rVV10": [-5.3, -4.0, -3.2], "rev-vdW-DF2": [-5.5, -4.2, -3.3], "optB88-vdW": [-5.2, -3.9, -3.1], "spread": [0.3, 0.3, 0.2]}}, "Al₂O₃": "It isn't given here."}, "inhibitor_on_the_clean_surfaces": {"TiN(100)": {"cell": "1.16 nm², 104 atoms before the gas, 3×3 k-points and 510 eV", "doubts": ["Some of these results are doubtful; see the notes after them."], "whole_molecule": {"held_by": "2 bonds between its S and the face's Ti", "shortest_distances_Å": {"its S to the face's Ti": 2.69}, "bader_charge_of_the_bound_molecule_e": -0.04, "binding_energy_eV": {"r²SCAN+rVV10": -1.22, "rev-vdW-DF2": -1.1, "optB88-vdW": -1.21, "spread": "0.12 eV (10%)"}, "vibrations": "calculated", "desorption": {"log10_prefactor_per_second_at_400_C": 17.0, "log10_rate_constant_per_second": {"r²SCAN+rVV10": [6.5, 8.9, 10.4], "rev-vdW-DF2": [7.7, 9.8, 11.1], "optB88-vdW": [6.7, 9.0, 10.4], "spread": [1.2, 0.9, 0.7]}}}, "fastest_reaction_by_r²SCAN+rVV10_at_400_C": {"equation": "ethanedithiol → C₂H₅S₂* + H*, by S–H scission, with the H going to the face's N", "doubts": ["Some of these results are doubtful; see the notes after them."], "sort": "scission of its S–H bond at the face's N", "lengths_at_its_top_Å": {"S–H, parting": 1.53, "H–N, forming": 1.51}, "bader_charge_of_the_gas's_atoms_at_its_end_e": -0.27, "barrier_eV": {"r²SCAN+rVV10": 0.16, "rev-vdW-DF2": 0.19, "optB88-vdW": 0.23, "spread": "0.07 eV (44%)"}, "top_eV": {"r²SCAN+rVV10": -1.06, "rev-vdW-DF2": -0.91, "optB88-vdW": -0.98, "spread": "0.15 eV (14%)"}, "reaction_energy_eV": {"r²SCAN+rVV10": -1.53, "rev-vdW-DF2": -1.29, "optB88-vdW": -1.39, "spread": "0.24 eV (16%)"}, "vibrations": "calculated", "log10_prefactor_per_second_at_400_C": 12.5, "notes_on_the_results": {"doubts": ["By r²SCAN+rVV10 at 400 °C its H could return within a second, so its rate holds only if that H is carried off."]}}, "log10_rate_of_the_fastest_reaction_per_site_per_second": {"r²SCAN+rVV10": [5.4, 5.3, 5.3], "rev-vdW-DF2": [5.4, 5.3, 5.2], "optB88-vdW": [5.4, 5.3, 5.2], "spread": [0.0, 0.0, 0.1]}, "other_reactions": [{"equation": "ethanedithiol → C₂H₅S₂* + H*, by S–H scission, on the face's metal atoms", "r²SCAN+rVV10": {"reaction_energy_eV": -1.7}}], "notes_on_the_results": {"doubts": ["The program warned of the electronic state or energy of the bound molecule (density in vacuum)."]}}, "Al₂O₃": {"cell": "1.11 nm², 111 atoms before the gas, 1×1 k-points and 540 eV", "whole_molecule": {"held_by": "1 bond between its S and the face's Al and 1 hydrogen bond between its H and the face's O", "shortest_distances_Å": {"its S to the face's Al": 2.54, "its H to the face's O": 1.81}, "bader_charge_of_the_bound_molecule_e": -0.01, "binding_energy_eV": {"r²SCAN+rVV10": -1.06, "rev-vdW-DF2": -0.99, "optB88-vdW": -1.11, "HSE06-D3(BJ)": -1.11, "ωB97M-V": -0.97, "spread": "0.14 eV (13%)"}, "vibrations": "calculated", "desorption": {"log10_prefactor_per_second_at_400_C": 17.8, "log10_rate_constant_per_second": {"r²SCAN+rVV10": [8.9, 10.9, 12.1], "rev-vdW-DF2": [9.5, 11.4, 12.5], "optB88-vdW": [8.4, 10.5, 11.8], "HSE06-D3(BJ)": [8.3, 10.5, 11.8], "ωB97M-V": [9.7, 11.5, 12.7], "spread": [1.4, 1.0, 0.9]}}}, "fastest_reaction_by_r²SCAN+rVV10_at_400_C": {"equation": "OH* + ethanedithiol → C₂H₅S₂* + H₂O", "sort": "condensation of its S–H with the face's O–H group", "lengths_at_its_top_Å": {"H–O, forming": 1.05, "Al–S, forming": 2.9}, "barrier_eV": {"r²SCAN+rVV10": 0.52, "rev-vdW-DF2": 0.53, "optB88-vdW": 0.58, "HSE06-D3(BJ)": 0.51, "ωB97M-V": 0.58, "spread": "0.07 eV (13%)"}, "top_eV": {"r²SCAN+rVV10": -0.54, "rev-vdW-DF2": -0.46, "optB88-vdW": -0.53, "HSE06-D3(BJ)": -0.6, "ωB97M-V": -0.4, "spread": "0.20 eV (37%)"}, "reaction_energy_with_the_by_product_in_the_gas_eV": {"r²SCAN+rVV10": -0.2, "rev-vdW-DF2": -0.15, "optB88-vdW": -0.22, "HSE06-D3(BJ)": -0.39, "ωB97M-V": -0.22, "spread": "0.24 eV (120%)"}, "desorption_barrier_of_the_by_product_eV": {"r²SCAN+rVV10": 0.61, "rev-vdW-DF2": 0.52, "optB88-vdW": 0.55, "HSE06-D3(BJ)": 0.48, "ωB97M-V": 0.54, "spread": "0.13 eV (21%)"}, "vibrations": "calculated", "log10_prefactor_per_second_at_400_C": 11.4}, "log10_rate_of_the_fastest_reaction_per_site_per_second": {"rev-vdW-DF2": [2.0, 0.8], "optB88-vdW": [1.8], "HSE06-D3(BJ)": [3.4, 2.4, 1.7], "ωB97M-V": [1.5, 0.8, 0.4]}, "other_reactions": [{"equation": "ethanedithiol → C₂H₅S₂* + H*, by S–H scission", "r²SCAN+rVV10": {"reaction_energy_eV": -0.82}, "notes_on_the_results": {"doubts": ["At 400 °C its product mostly falls back."]}}]}}, "inhibitor_layers": {"TiN(100)": {"form": "a layer of C₂H₅S₂ from ethanedithiol, held by S–Ti bonds (ethanedithiol → C₂H₅S₂* + ½ H₂)", "doubts": ["Some of these results are doubtful; see the notes after them."], "molecules_in_the_cell": 6, "molecules_per_nm2": 3.4, "height_Å": 4.5, "bonds_to_the_face": {"S–Ti": {"for_each_molecule": 2.0, "mean_Å": 2.58}}, "share_of_the_face_hidden_from_above": 0.92, "widest_opening_from_above_Å": 1.5, "widest_opening_with_one_missing_Å": 4.2, "energy_of_adding_the_first_eV": {"r²SCAN+rVV10": -2.02, "rev-vdW-DF2": -1.77}, "loss_by_heat": {"equation": "C₂H₅S₂* → C₂H₄ + HS* + S*", "doubts": ["Some of these results are doubtful; see the notes after them."], "top_eV": {"r²SCAN+rVV10": 1.6, "rev-vdW-DF2": 1.52, "optB88-vdW": 1.42, "spread": "0.18 eV (11%)"}, "reaction_energy_eV": {"r²SCAN+rVV10": 0.33, "rev-vdW-DF2": 0.44, "optB88-vdW": 0.28, "spread": "0.16 eV (48%)"}, "vibrations": "calculated and estimated", "log10_rate_of_crossing_its_top_per_molecule_per_second": {"r²SCAN+rVV10": [-0.4, 2.9, 5.1], "rev-vdW-DF2": [0.3, 3.5, 5.5], "optB88-vdW": [1.2, 4.2, 6.1], "spread": [1.6, 1.0]}, "notes_on_the_results": {"doubts": ["By r²SCAN+rVV10 at 400 °C its product mostly falls back, so its rate of crossing is an upper limit on its decomposing by this path.", "Bonds other than its own changed too, and the energies include that.", "In C₂H₅S₂* → C₂H₄ + HS* + S* nothing was followed to the gas. Its products lie where the path ended, which may be far above their lowest places. So the molecule may decompose nearly as fast as it crosses that top.", "Its molecules also rest on the face by a fully bonded N, O or S. Scissions at that atom weren't searched, so the layer may go far sooner than this."]}}, "notes_on_the_results": {"doubts": ["The program warned of the cell with 7 molecules (density in vacuum)."]}}, "Al₂O₃": {"form": "a layer of C₂H₅S₂ from ethanedithiol, held by S–Al bonds, in place of some of the face's OH (ethanedithiol + OH* → C₂H₅S₂* + H₂O)", "molecules_in_the_cell": 3, "molecules_per_nm2": 2.7, "height_Å": 2.6, "bonds_to_the_face": {"S–Al": {"mean_Å": 2.36}}, "share_of_the_face_hidden_from_above": 0.72, "widest_opening_from_above_Å": 2.7, "widest_opening_with_one_missing_Å": 3.9, "face's_protons_left_in_the_cell": {"O–H": 5}, "energy_of_adding_the_first_eV": {"r²SCAN+rVV10": -0.2, "rev-vdW-DF2": -0.15, "optB88-vdW": -0.22, "HSE06-D3(BJ)": -0.39, "ωB97M-V": -0.22, "spread": "0.24 eV (120%)"}, "loss_by_heat": {"equation": "C₂H₅S₂* + H* → ethanedithiol", "doubts": ["Some of these results are doubtful; see the notes after them."], "top_eV": {"r²SCAN+rVV10": 0.33, "rev-vdW-DF2": 0.27, "optB88-vdW": 0.27, "HSE06-D3(BJ)": 0.41, "ωB97M-V": 0.47, "spread": "0.20 eV (61%)"}, "reaction_energy_with_the_by_product_in_the_gas_eV": {"r²SCAN+rVV10": 1.18, "rev-vdW-DF2": 1.01, "optB88-vdW": 1.18, "HSE06-D3(BJ)": 1.37, "ωB97M-V": 1.26, "spread": "0.36 eV (31%)"}, "vibrations": "calculated", "log10_rate_per_molecule_per_second": {"r²SCAN+rVV10": [7.9, 10.0, 11.2], "rev-vdW-DF2": [8.6, 10.6, 11.7], "optB88-vdW": [6.5, 8.9, 10.4], "HSE06-D3(BJ)": [6.6, 9.0, 10.5], "ωB97M-V": [7.3, 9.5, 10.7], "spread": [2.1, 1.7]}, "notes_on_the_results": {"doubts": ["The layer is crowded, in that its weakest molecule gains up to 0.3 eV less than a lone one in r²SCAN+rVV10. Any one molecule's loss can relieve that, so a fast loss may only thin the layer."]}}, "notes_on_the_results": {"doubts": ["At 200 °C, with the inhibitor at 100 Pa and what it gives off at 0.1 Pa, this layer's free energy is up to 0.3 eV a cell above that of a layer of 2 molecules, by r²SCAN+rVV10 and a lone molecule's thermal terms. So it would fill only with more of the inhibitor, or less of that gas."]}}}, "precursor_on_a_full_layer": {"TiN(100)": {"note": "These take the layer as given, though r²SCAN+rVV10 doesn't show it to stay at 400 or 550 °C.", "cell": "1.78 nm², with 214 atoms in the slab and its layer, 2×2 k-points and a cutoff of 540 eV", "doubts": ["Some of these results are doubtful; see the notes after them."], "whole_molecule": {"held_by": "bonding of its O to the face's Ti, bonding of its Mo to an inhibitor's S and hydrogen bonding of its O to an inhibitor's H", "shortest_distances_Å": {"its Mo to an inhibitor's S": 2.49, "its O to the face's Ti": 1.8}, "height_of_its_Mo_above_the_undisturbed_layer's_highest_heavy_atom_Å": 0.0, "bader_charge_of_the_bound_molecule_e": -0.85, "binding_energy_eV": {"r²SCAN+rVV10": -2.28, "rev-vdW-DF2": -1.7, "optB88-vdW": -1.96, "spread": "0.58 eV (25%)"}, "vibrations": "estimated", "desorption": {"log10_prefactor_per_second_at_400_C": 19.1, "log10_rate_constant_per_second": {"r²SCAN+rVV10": [-2.2, 2.6, 5.6], "rev-vdW-DF2": [3.4, 6.9, 9.1], "optB88-vdW": [0.9, 5.0, 7.6], "spread": [5.6, 4.3, 3.5]}}}, "fastest_reaction_by_r²SCAN+rVV10_at_400_C": {"equation": "[C₂H₄S₂]H* + MoO₂Cl₂ → [C₂H₄S₂]MoO₂Cl* + HCl, where the inhibitor's group is in square brackets", "doubts": ["Some of these results are doubtful; see the notes after them."], "sort": "an attack at the inhibitor's own S–H", "lengths_at_its_top_Å": {"S–H, parting": 1.81, "H–Cl, forming": 1.43, "Mo–S, forming": 2.5}, "barrier_eV": {"r²SCAN+rVV10": 0.83, "rev-vdW-DF2": 0.79, "optB88-vdW": 0.87, "spread": "0.08 eV (10%)"}, "top_eV": {"r²SCAN+rVV10": -1.45, "rev-vdW-DF2": -0.91, "optB88-vdW": -1.09, "spread": "0.54 eV (37%)"}, "reaction_energy_with_the_by_product_in_the_gas_eV": {"r²SCAN+rVV10": -0.53, "rev-vdW-DF2": -0.1, "optB88-vdW": -0.3, "spread": "0.43 eV (81%)"}, "vibrations": "estimated", "log10_prefactor_per_second_at_400_C": 13.2, "notes_on_the_results": {"doubts": ["Its saddle wasn't followed down to the reactants and the products.", "Its own way in had a hump, which isn't counted, since in the learned potential another pose gets to the face more easily. No path between the two was searched.", "In the learned potential its products didn't keep the equation's bonds while they lay together on the surface, so only their energy apart is given.", "The search met a form of the layer that lies 0.44 eV below the one that it was given, and its energies count from that."]}}, "log10_rate_of_the_fastest_reaction_per_site_per_second": {"r²SCAN+rVV10": [4.1, 4.1], "rev-vdW-DF2": [2.7, 3.1, 2.7], "optB88-vdW": [2.2, 4.0, 3.7]}, "notes_on_the_results": {"doubts": ["The search met a form of the layer that lies 0.44 eV below the one that it was given, and its energies count from that.", "The search moved inhibitors by up to 1.8 Å across the face, and the energies include that. No barrier to those moves was calculated, so the layer may block more than this shows."]}}, "Al₂O₃": {"note": "These take the layer as given, though r²SCAN+rVV10 doesn't show it to stay at 250 or 400 or 550 °C.", "cell": "1.11 nm², with 132 atoms in the slab and its layer, 1×1 k-points and a cutoff of 540 eV", "doubts": ["Some of these results are doubtful; see the notes after them."], "whole_molecule": {"held_by": "bonding of its Mo to an inhibitor's S", "shortest_distances_Å": {"its Mo to an inhibitor's S": 2.53}, "bader_charge_of_the_bound_molecule_e": -0.31, "binding_energy_eV": {"r²SCAN+rVV10": -1.09, "rev-vdW-DF2": -0.9, "optB88-vdW": -1.1, "HSE06-D3(BJ)": -1.32, "ωB97M-V": -1.11, "spread": "0.42 eV (39%)"}, "vibrations": "estimated", "desorption": {"log10_prefactor_per_second_at_400_C": 18.6, "log10_rate_constant_per_second": {"r²SCAN+rVV10": [8.9, 11.0, 12.4], "rev-vdW-DF2": [10.7, 12.5, "at once"], "optB88-vdW": [8.8, 11.0, 12.4], "HSE06-D3(BJ)": [6.7, 9.4, 11.0], "ωB97M-V": [8.7, 10.9, 12.3], "spread": [4.0, 3.1, null]}}}, "fastest_reaction_by_r²SCAN+rVV10_at_400_C": {"equation": "[C₂H₅S₂]* + MoO₂Cl₂ → Cl* + [C₂H₅S₂]MoO₂Cl, where the inhibitor's group is in square brackets", "doubts": ["Some of these results are doubtful; see the notes after them."], "sort": "an attack at the S that anchors the inhibitor, with a ligand going to the face's Al", "lengths_at_its_top_Å": {"Mo–Cl, parting": 2.57, "Mo–S, forming": 2.41, "Cl–Al, forming": 2.52}, "barrier_eV": {"r²SCAN+rVV10": 0.51, "rev-vdW-DF2": 0.45, "optB88-vdW": 0.47, "HSE06-D3(BJ)": 0.52, "ωB97M-V": 0.52, "spread": "0.07 eV (14%)"}, "top_eV": {"r²SCAN+rVV10": -0.59, "rev-vdW-DF2": -0.45, "optB88-vdW": -0.64, "HSE06-D3(BJ)": -0.8, "ωB97M-V": -0.59, "spread": "0.35 eV (59%)"}, "reaction_energy_with_the_by_product_in_the_gas_eV": {"r²SCAN+rVV10": -0.19, "rev-vdW-DF2": -0.11, "optB88-vdW": 0.02, "HSE06-D3(BJ)": -0.08, "ωB97M-V": -0.07, "spread": "0.21 eV (111%)"}, "desorption_barrier_of_the_by_product_eV": {"r²SCAN+rVV10": 1.21, "rev-vdW-DF2": 1.07, "optB88-vdW": 1.41, "HSE06-D3(BJ)": 1.52, "ωB97M-V": 1.31, "spread": "0.45 eV (37%)"}, "vibrations": "calculated and estimated", "log10_prefactor_per_second_at_400_C": 13.2, "notes_on_the_results": {"doubts": ["Its saddle wasn't followed down to the reactants and the products.", "Other bonds changed too, or an inhibitor was pushed up, and the energies include that."]}}, "log10_rate_of_the_fastest_reaction_per_site_per_second": {"r²SCAN+rVV10": [3.1, 2.1, 1.5], "rev-vdW-DF2": [1.1, 0.7], "optB88-vdW": [3.5, 2.5, 1.8], "HSE06-D3(BJ)": [4.2, 3.5, 2.7], "ωB97M-V": [3.2, 2.1, 1.5]}, "other_reactions": [{"equation": "O–H* + MoO₂Cl₂ → O–MoO₂Cl* + HCl", "doubts": ["Some of these results are doubtful; see the notes after them."], "r²SCAN+rVV10": {"reaction_energy_with_the_by_product_in_the_gas_eV": 0.29}, "notes_on_the_results": {"doubts": ["Other bonds changed too, or an inhibitor was pushed up, and the energies include that."]}}], "notes_on_the_results": {"doubts": ["A proton of the surface has already moved in the bound state, from which no path was searched, so a barrier from it is an upper limit, and a rate that waits on it a lower one.", "Other bonds changed too, or an inhibitor was pushed up, and the energies include that.", "D3's coefficients for Mo switch near these structures, by a step of about 0.10 eV for each such atom, so HSE06-D3(BJ)'s values are less sure."]}}}, "precursor_on_a_layer_with_one_molecule_missing": {"TiN(100)": {"note": "These take the layer as given, though r²SCAN+rVV10 doesn't show it to stay at 400 or 550 °C.", "cell": "1.78 nm², with 205 atoms in the slab and its layer, 2×2 k-points and a cutoff of 540 eV", "not_searched": ["No further reaction was searched, since in the learned potential the precursor reacts freely with the face itself."], "whole_molecule": {"held_by": "bonding of its O to the face's Ti, bonding of its Mo to an inhibitor's S and bonding of its Cl to the face's Ti", "shortest_distances_Å": {"its Mo to an inhibitor's S": 2.55, "its O to the face's Ti": 1.92}, "height_of_its_Mo_above_the_undisturbed_layer's_highest_heavy_atom_Å": -0.8, "bader_charge_of_the_bound_molecule_e": -1.35, "binding_energy_eV": {"r²SCAN+rVV10": -3.37, "rev-vdW-DF2": -2.56, "optB88-vdW": -2.85, "spread": "0.81 eV (24%)"}, "vibrations": "estimated", "desorption": {"log10_prefactor_per_second_at_400_C": 19.1, "log10_rate_constant_per_second": {"r²SCAN+rVV10": [-12.7, -5.6, -1.1], "rev-vdW-DF2": [-4.9, 0.5, 3.9], "optB88-vdW": [-7.7, -1.7, 2.1], "spread": [7.8, 6.1, 5.0]}}}, "fastest_reaction_by_r²SCAN+rVV10_at_400_C": {"equation": "MoO₂Cl₂ → MoO₂Cl* + Cl*", "doubts": ["Some of these results are doubtful; see the notes after them."], "sort": "scission of its Mo–Cl bond", "barrier_eV": {"r²SCAN+rVV10": 0.99, "rev-vdW-DF2": 0.72, "optB88-vdW": 0.72, "spread": "0.27 eV (27%)"}, "top_eV": {"r²SCAN+rVV10": -2.38, "rev-vdW-DF2": -1.84, "optB88-vdW": -2.13, "spread": "0.54 eV (23%)"}, "reaction_energy_eV": {"r²SCAN+rVV10": -3.71, "rev-vdW-DF2": -3.07, "optB88-vdW": -3.34, "spread": "0.64 eV (17%)"}, "vibrations": "from the clean face and estimated", "log10_prefactor_per_second_at_400_C": 13.2, "notes_on_the_results": {"doubts": ["By r²SCAN+rVV10 at 400 °C its product mostly falls back, so its rate rests on the assumed further step, and would be higher if that is quicker.", "Its saddle wasn't followed down to the reactants and the products.", "The search met a form of the layer that lies 0.24 eV below the one that it was given, and its energies count from that.", "Other bonds changed too, or an inhibitor was pushed up, and the energies include that."]}}, "log10_rate_of_the_fastest_reaction_per_site_per_second": {"r²SCAN+rVV10": [3.1, 3.2], "rev-vdW-DF2": [4.2, 4.0, 3.5], "optB88-vdW": [4.2, 3.9, 3.6]}, "other_reactions": [{"equation": "MoO₂Cl₂ → its products* (Mo–Cl parted)", "doubts": ["Some of these results are doubtful; see the notes after them."], "r²SCAN+rVV10": {"reaction_energy_eV": -3.1}, "notes_on_the_results": {"doubts": ["No barrier was found.", "At 400 °C its product mostly falls back.", "That nothing hinders its way from the gas is the learned potential's finding alone.", "The search met a form of the layer that lies 0.24 eV below the one that it was given, and its energies count from that."]}}], "notes_on_the_results": {"doubts": ["The search met a form of the layer that lies 0.24 eV below the one that it was given, and its energies count from that."]}}, "Al₂O₃": {"note": "These take the layer as given, though r²SCAN+rVV10 doesn't show it to stay at 250 or 400 or 550 °C.", "cell": "1.11 nm², with 125 atoms in the slab and its layer, 1×1 k-points and a cutoff of 540 eV", "whole_molecule": {"held_by": "bonding of its Mo to an inhibitor's S and hydrogen bonding of its O to the face's H", "shortest_distances_Å": {"its O to the face's H": 1.7, "its Mo to an inhibitor's S": 2.57}, "height_of_its_Mo_above_the_undisturbed_layer's_highest_heavy_atom_Å": 0.0, "bader_charge_of_the_bound_molecule_e": -0.31, "binding_energy_eV": {"r²SCAN+rVV10": -1.46, "rev-vdW-DF2": -1.31, "optB88-vdW": -1.51, "HSE06-D3(BJ)": -1.63, "ωB97M-V": -1.41, "spread": "0.32 eV (22%)"}, "vibrations": "estimated", "desorption": {"log10_prefactor_per_second_at_400_C": 18.8, "log10_rate_constant_per_second": {"r²SCAN+rVV10": [4.7, 7.8, 9.8], "rev-vdW-DF2": [6.1, 9.0, 10.7], "optB88-vdW": [4.2, 7.5, 9.5], "HSE06-D3(BJ)": [3.1, 6.6, 8.8], "ωB97M-V": [5.2, 8.2, 10.1], "spread": [3.0, 2.4]}}}, "fastest_reaction_by_r²SCAN+rVV10_at_400_C": {"equation": "[C₂H₅S₂]* + MoO₂Cl₂ → Cl* + [C₂H₅S₂]MoO₂Cl, where the inhibitor's group is in square brackets", "doubts": ["Some of these results are doubtful; see the notes after them."], "sort": "an attack at the S that anchors the inhibitor, with a ligand going to the face's Al", "lengths_at_its_top_Å": {"Mo–Cl, parting": 2.57, "Mo–S, forming": 2.43, "Cl–Al, forming": 2.46}, "barrier_eV": {"r²SCAN+rVV10": 0.76, "rev-vdW-DF2": 0.71, "optB88-vdW": 0.73, "HSE06-D3(BJ)": 0.68, "ωB97M-V": 0.71, "spread": "0.08 eV (11%)"}, "top_eV": {"r²SCAN+rVV10": -0.7, "rev-vdW-DF2": -0.6, "optB88-vdW": -0.78, "HSE06-D3(BJ)": -0.94, "ωB97M-V": -0.7, "spread": "0.34 eV (49%)"}, "reaction_energy_with_the_by_product_in_the_gas_eV": {"r²SCAN+rVV10": -0.32, "rev-vdW-DF2": -0.26, "optB88-vdW": -0.15, "HSE06-D3(BJ)": -0.25, "ωB97M-V": -0.2, "spread": "0.17 eV (53%)"}, "desorption_barrier_of_the_by_product_eV": {"r²SCAN+rVV10": 1.07, "rev-vdW-DF2": 0.91, "optB88-vdW": 1.23, "HSE06-D3(BJ)": 1.34, "ωB97M-V": 1.14, "spread": "0.43 eV (40%)"}, "vibrations": "calculated and estimated", "log10_prefactor_per_second_at_400_C": 13.3, "notes_on_the_results": {"doubts": ["Other bonds changed too, or an inhibitor was pushed up, and the energies include that."]}}, "log10_rate_of_the_fastest_reaction_per_site_per_second": {"r²SCAN+rVV10": [3.9, 3.0, 2.2], "rev-vdW-DF2": [3.3, 2.2, 1.6], "optB88-vdW": [4.1, 3.5, 2.7], "HSE06-D3(BJ)": [4.2, 4.1, 3.5], "ωB97M-V": [3.9, 3.0, 2.2], "spread": [0.9]}, "other_reactions": [{"equation": "O–H* + MoO₂Cl₂ → O–MoO₂Cl* + HCl", "doubts": ["Some of these results are doubtful; see the notes after them."], "r²SCAN+rVV10": {"reaction_energy_with_the_by_product_in_the_gas_eV": -0.38}, "notes_on_the_results": {"doubts": ["Other bonds changed too, or an inhibitor was pushed up, and the energies include that."]}}]}}, "comparison": {"about": "These are calculated steps on ideal slabs, and no forecast of whether or where a film grows, even where the methods agree. A rule that we built on such steps called 22 of 50 published cases of selective deposition rightly (44%), where always saying “no selectivity” gets 25. What follows comes from the same states as the rates above. The precursor's uptake is how often an empty site gains it for at least a second. Where the bound molecule stays that long, every collision is assumed to count, less any that a calculated saddle before that state turns back. Otherwise it's the collisions times the chance of its likeliest reaction that leaves its central atom there. It has a range where a product can fall back or carry that atom off, or where the whole molecule, if it ignored its neighbours, would fill most sites but leaves within a second, as the further step that uses that state up takes a second or no time. Where r²SCAN+rVV10 has a by-product leave within that second, its calculated exit is the further step, and gives no range. By our own criterion the inhibitor stays where a lone molecule takes the layer's form within 100 s at 100 Pa, and then can't return to the gas within a second. A form that loses an H to a metal, or an acidic one to a bare metallic nitride's N or a metal's adsorbed O (whose hop to the metal is assumed), stays instead unless it's over 0.2 eV uphill in free energy, with that H adsorbed or gone as H₂ at 0.1 Pa, and always where we lack the H's energy. The layer is then taken to be complete, unless heat removes one of its molecules, or takes one over the top of a scission on a metal (other than a β hydrogen's), within a second, which may only thin it, and the precursor then has no rate. Nor has it where a form that wouldn't last crosses such a top, or loses one of two fragments other than H, sooner than it returns to the gas. Otherwise, where no form stays the surface is taken to be clean, though a few molecules may still break there, and where only another form does, whose layer wasn't calculated, the precursor has no rate. A layer is full by our own cut-off on what a further molecule gains, and a missing molecule's site is as it was before the inhibitor came. Further bonds, cross-links and reactions of a molecule's leftover ligands are left out, and only a few sorts of loss were searched. A form that has given off a by-product is assumed not to return, though on a hydroxylated oxide it might, by taking a neighbouring OH's proton.", "the_inhibitor's_fate": {"TiN(100)": {"note": "These leave out a possible way of decomposing, which wasn't searched.", "r²SCAN+rVV10": ["stays", "thins or decomposes", "thins or decomposes"], "rev-vdW-DF2": ["thins or decomposes", "thins or decomposes", "thins or decomposes"], "optB88-vdW": ["thins or decomposes", "thins or decomposes", "thins or decomposes"]}, "Al₂O₃": {"r²SCAN+rVV10": ["thins or decomposes", "thins or decomposes", "thins or decomposes"], "rev-vdW-DF2": ["thins or decomposes", "thins or decomposes", "thins or decomposes"], "optB88-vdW": ["thins or decomposes", "thins or decomposes", "thins or decomposes"], "HSE06-D3(BJ)": ["thins or decomposes", "thins or decomposes", "thins or decomposes"], "ωB97M-V": ["thins or decomposes", "thins or decomposes", "thins or decomposes"]}}, "at_400_C": {"the inhibitor": "By r²SCAN+rVV10, on TiN(100) the inhibitor thins or decomposes, and on Al₂O₃ it thins or decomposes. On TiN(100) the layer's form lasts only if the H that it loses is carried off. On TiN(100) heat breaks up a better-held molecule of the layer in very roughly 10^-3 s (C₂H₅S₂* → C₂H₄ + HS* + S*, +0.3 eV), though its fragments may rejoin. What that leaves can differ from the calculated gap. On Al₂O₃ heat removes a better-held molecule of the layer in about 10^-10 s (C₂H₅S₂* + H* → ethanedithiol, +1.2 eV). What that leaves can differ from the calculated gap."}}}